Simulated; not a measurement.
{"formula": "C5H7CdCl2N3O3", "space_group": "P-1", "property": "lattice thermal conductivity", "of": {"temperature_K": 600}, "method": {"name": "the phonons' Boltzmann equation with three-phonon, four-phonon and isotope scattering, and wave-like tunnelling between branches, on forces from r²SCAN+rVV10", "program": "The DFT code, phono3py 4.13 and FourPhonon 1.3, with our own scripts for the force constants", "known_error": "In our tests near 300 K, some in PBEsol, crystals that were too anharmonic for this method or had imaginary modes came out at 0.3 to 4 times the measured value."}, "notes": ["An element's sites are numbered in the order in which the structure lists them.", "Wavevectors q are in the reciprocal axes of the conventional cell.", "The remaining notes are on the crystal's structure and ground state.", "The gap in r²SCAN+rVV10 is typically 20 to 30% too narrow, by our tests."], "caution": "Some of these results are doubtful; see the notes after them.", "structure": {"cell": {"a": 6.891, "b": 7.599, "c": 9.967, "alpha": 98.16, "beta": 98.75, "gamma": 110.4}, "sites": [["Cd", "2i", 0.2297, 0.0104, 0.4208], ["C", "2i", 0.1618, 0.9299, 0.1012], ["C", "2i", 0.3099, 0.5438, 0.7732], ["C", "2i", 0.3476, 0.1202, 0.1425], ["C", "2i", 0.4148, 0.6323, 0.6798], ["C", "2i", 0.4497, 0.2105, 0.0417], ["O", "2i", 0.0722, 0.8623, 0.1935], ["O", "2i", 0.1109, 0.8505, 0.9744], ["O", "2i", 0.2155, 0.4689, 0.1038], ["N", "2i", 0.3782, 0.6247, 0.9087], ["N", "2i", 0.3883, 0.1424, 0.9061], ["N", "2i", 0.4181, 0.2007, 0.2755], ["H", "2i", 0.0834, 0.3503, 0.0753], ["H", "2i", 0.1719, 0.4107, 0.7445], ["H", "2i", 0.2181, 0.5409, 0.1927], ["H", "2i", 0.2562, 0.0201, 0.873], ["H", "2i", 0.2975, 0.5599, 0.9829], ["H", "2i", 0.3631, 0.5734, 0.5695], ["H", "2i", 0.4621, 0.209, 0.8359], ["Cl", "2i", -0.0054, 0.2132, 0.4419], ["Cl", "2i", 0.45, 0.7816, 0.3768]], "relaxed_in": "r²SCAN+rVV10", "starting_structure": "a measured one from the Crystallography Open Database"}, "values": {"conductivity_W_per_m_K": null}, "ground_state": {"method": "r²SCAN+rVV10", "program": "dft", "energy_above_hull_meV_per_atom": 142, "magnetic_order": "none"}, "notes_on_the_results": {"notes": ["The conductivity isn't settled, since the calculation gives its phonons a mean width of 56.6% of their frequencies, counting none as over 100%, which is too wide for the method, whose limit is 8%. That width may be the method's error, since the crystal has stiff bonds, with phonons up to 3711 cm⁻¹, and where such bonds swing, as in a molecular ion, this method can overstate four-phonon scattering. Without four-phonon scattering, whose calculated rates are unsure once they are so high, the mean width would be 6.9%. The fitted force constants give no imaginary phonon.", "The mesh of phonons is too coarse for it. Much of the heat would pass by tunnelling between modes, which this method overestimates in a crystal of weakly bound layers, chains or molecules. The solution itself came to 1.75 W/(m K), as a mean over directions. That and the figures below may be far off, and count as no values. In our tests, crystals that were too anharmonic mostly came out at 0.4 to 0.9 times their measured conductivities, but CuI at 4 times. The force constants were fitted to the forces in 142 randomly displaced supercells, with Born charges found by perturbation theory with r²SCAN.", "By direction, the solution came to 0.86 W/(m K) along a, 1.02 along b and 2.52 along c, and its principal values are 0.23, 2.18 and 2.84. The lowest lies 34° from a. The lowest isn't settled, since much of it is tunnelling between modes, which this method overestimates across weakly bound layers or chains. The middle principal value, 2.18, may be too high, since 97% of it is tunnelling between modes, which this method overestimates across weakly bound chains or molecules.", "The heat capacity is 2.53 MJ/(m³ K). In displacements as large as classical thermal motion's, the cubic forces are 19% of the harmonic ones. The strongest bonds set that figure, which says little of a loosely held atom. Over all the modes, most of which carry little heat, the phonons' widths are on average 56.6% of their frequencies, and would be 6.9% without four-phonon scattering. Four-phonon collisions make 55% of the scattering of those that carry the heat.", "Half of the heat is carried by phonons below 29 cm⁻¹, and nine tenths below 74, in a spectrum that reaches 3711 and whose widest gap runs from 1752 to 2594. Half is carried by free paths of over 2.7 nm, in modes that hold 0.28% of the heat capacity. Half is carried by phonons that are faster than 1.9 km/s, and half by those that live longer than 1.2 ps. These medians follow whichever modes still carry the heat, so more scattering can raise them.", "By frequency, in steps of 20 cm⁻¹ from zero, the shares of the heat are 28, 49, 10, 4, 2, 1, 1, 0, 0 and 1%, with 5% above 200. By branch, counted from the lowest at each wavevector, the first 6 carry 23, 37, 20, 4, 2 and 1%, and the other 120 together 13%.", "These are the 8 modes with the largest shares of the heat on this mesh of 125 wavevectors, each with its number of equivalent wavevectors, its frequency, speed and lifetime, and their joint share: branch 2 at q = (0, 0, 1/5), ×2, 15 cm⁻¹, 2.5 km/s, 3.6 ps, 6.3%; branch 2 at q = (0, 1/5, −1/5), ×2, 24 cm⁻¹, 2.3 km/s, 3.1 ps, 6.1%; branch 3 at q = (0, 0, 1/5), ×2, 30 cm⁻¹, 3.6 km/s, 1.6 ps, 5.9%; branch 3 at q = (0, 1/5, 0), ×2, 36 cm⁻¹, 3.1 km/s, 1.2 ps, 4.8%; branch 1 at q = (0, 1/5, 0), ×2, 15 cm⁻¹, 1.8 km/s, 3.0 ps, 4.0%; branch 1 at q = (0, 1/5, −1/5), ×2, 16 cm⁻¹, 1.9 km/s, 3.0 ps, 3.9%; branch 2 at q = (0, 1/5, 0), ×2, 16 cm⁻¹, 1.4 km/s, 4.4 ps, 3.6%; branch 2 at q = (1/5, 0, 0), ×2, 23 cm⁻¹, 2.1 km/s, 1.9 ps, 3.6%. The modes nearest Γ also stand for the longer waves that the mesh misses, so their shares, and those of the lowest frequencies, depend on the mesh. The four-phonon rates are sampled at random, so the lifetime and share of a mode that is scattered mostly that way can be far off.", "It would be 11% higher without four-phonon scattering, the same with one isotope of each element, and the same by relaxation times. Tunnelling between modes gives 96% of it, or 1.7 W/(m K), which is left out of the shares of the heat above. In grains of 100 nm, whose walls scatter every phonon, it is 1.74 W/(m K), or 99% as much. That includes 1.7 W/(m K) of tunnelling, which was calculated again with the walls' scattering added to the modes' widths. Of the heat in those grains, tunnelling aside, half is carried below 30 cm⁻¹ and nine tenths below 76, and the lowest three branches carry 79%. Tunnelling isn't calculated again for the mean values without four-phonon scattering and with one isotope of each element, but is held at 1.7 W/(m K).", "By the fitted force constants, the lowest optical mode at Γ is 46 cm⁻¹, with 41% of its kinetic energy on Cd, 19% on C, 15% on O, 13% on N and 11% on Cl; and the lowest mode of the waves that double the cell, at q = (0, 0, 1/2), is 17 cm⁻¹, with 54% of its kinetic energy on Cd and 30% on Cl (16% on Cl1 and 14% on Cl2). Under 40 cm⁻¹ the fit can be off by tens of cm⁻¹, and can hide a weak instability. A mode can be low because its atoms are heavy, so these shares needn't show which atom is held most loosely.", "At 600 K its phonons are strongly damped. Heat then also shifts their frequencies, which is left out, and can change the value by a third or more. The widths and the four-phonon share may be too high, and the conductivity too low, since the crystal has stiff bonds, with phonons up to 3711 cm⁻¹, and where such bonds swing, as in a molecular ion, this method can overstate four-phonon scattering. Hydrogen's zero-point motion is large, and its effect on the force constants is left out. In our test, r²SCAN gave LiH 1.5 times its measured conductivity, and NaH 3 times a pressed pellet's.", "In its harmonic spectrum, by frozen waves, a mode at Γ or on the zone's boundary is too soft, beside the calculation's noise, to be sure of its frequency or that it's real."]}, "run_times": {"this_property": ["Drawing of randomly displaced supercells: 11 s on 4 vCPUs (Intel Xeon).", "r²SCAN+rVV10 single point, 146 runs: from 5 s (126 atoms, 2 k-points) to 57 s (168 atoms, 4 k-points) on 16 vCPUs, summing to 39 min.", "r²SCAN DFPT permittivity and Born charges with their ground state (42 atoms, 40 k-points, further k-points of its own for the field's response): 22 s on 16 vCPUs (AMD EPYC).", "phono3py and FourPhonon, phonon Boltzmann transport with three-phonon scattering and randomly sampled four-phonon processes, after a fit of force constants to given forces (42 atoms, 125 three-phonon q-points): 84 min on 16 vCPUs (AMD EPYC).", "Together these used 33 vCPU-hours."]}}